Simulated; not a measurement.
{"formula": "BaAgSn2S4", "space_group": "Cmcm", "property": "orbital make-up of the electronic states", "method": {"name": "r²SCAN+rVV10, with Löwdin's projections of the states", "program": "our DFT code", "known_error": "In our tests on 61 crystals, our DFT code and VASP agreed within 0.05 eV on a centre and 1 point on a share nine times in ten, but another choice of orbitals often changes a share by 10 to 60% of itself, and typically moves a centre by 0.1 eV, or by 0.3 for an early metal's d and 0.7 for a metal's p."}, "notes": ["Our DFT code projects the states on free atoms' orbitals, made orthogonal by Löwdin's method, and our own script averages over energy, so counts and shares are approximate.", "A shell's centre is the mean energy of the middle 80% of its filled states, over all its element's atoms, and its marks are the means around their 10% and 90% points. Its count includes its share of the bonds, so a formally empty shell has one too.", "Energies are from the Fermi level, and states are counted down to −12 eV, or −17 for Ba 5p, Sn 5s, Sn 5p and S 3p. A shell may have gaps between its marks, so its centre is a mean and needn't be a level. Weight in a distant band can pull a mark far out, and the centre too.", "Densities of states are of both spins, and are converged to about 5%, except beside narrow peaks and in dips. Those at the Fermi level are averaged over about 0.1 eV, so beside a steep edge they take in its tail.", "The rest of the states lies in shells that aren't named, such as most elements' outer s, or in no orbital, as between the atoms. Most metals' empty p shells aren't projected on, so their neighbours' counts and shares take in part of that weight.", "The empty d shell of Ba is projected on for the shares, and not for the counts.", "The d shell of Ba is wide enough to take in part of the neighbours' states, so its weight at the Fermi level can be too high.", "These states are calculated without spin–orbit coupling, which would split Ba 5p and Sn 5p."], "structure": {"cell": {"a": 4.196, "b": 13.149, "c": 14.154}, "sites": [["Ag", "4c", 0, 0.1515, 0.25], ["Ba", "4c", 0, 0.8805, 0.25], ["Sn", "8f", 0, 0.3716, 0.5547], ["S", "4a", 0, 0, 0], ["S", "4c", 0, 0.554, 0.25], ["S", "8f", 0, 0.2702, 0.1083]], "relaxed_in": "r²SCAN+rVV10", "starting_structure": "a calculated one from the Alexandria database"}, "values": {"filled_shells": {"Ag 4d": {"electrons_per_atom": 9.7, "centre_eV": -4.23, "lower_mark_eV": -5.3, "upper_mark_eV": -2.0}, "Ba 5p": {"electrons_per_atom": 6.0, "centre_eV": -13.12, "lower_mark_eV": -14.1, "upper_mark_eV": -12.4}, "Sn 5s": {"electrons_per_atom": 1.7, "centre_eV": -5.89, "lower_mark_eV": -10.0, "upper_mark_eV": -0.5}, "Sn 5p": {"electrons_per_atom": 1.7, "centre_eV": null, "lower_mark_eV": null, "upper_mark_eV": -1.9}, "S 3p": {"electrons_per_atom": 4.9, "centre_eV": -3.06, "lower_mark_eV": -6.0, "upper_mark_eV": -1.2}}, "states_at_the_fermi_level_per_eV_per_atom": 0.36, "mean_states_per_eV_per_atom_in_ranges_from_the_fermi_level": {"−1.5 to 0 eV": 0.37, "−0.3 to 0 eV": 0.35, "0 to 0.3 eV": 0.29, "0 to 1.5 eV": 0.093}, "shares_at_the_fermi_level_percent": {"S 3p": 52, "Sn 5s": 30, "Sn 5p": 6, "Ba 5d": 4, "Ag 4d": 2, "the rest": 6}, "states_at_the_fermi_level_per_eV_per_atom_of_its_element": {"Ag 4d": 0.054, "Ba 5d": 0.12, "Sn 5s": 0.43, "Sn 5p": 0.091, "S 3p": 0.37}}, "ground_state": {"method": "r²SCAN+rVV10", "program": "our DFT code", "energy_above_hull_meV_per_atom": 117, "magnetic_order": "none"}, "notes_on_the_results": {"notes": ["Part of Sn 5p lies far down, among the s bands, which pull its lower mark down to −13.2 eV, and can pull its centre too, which comes out at −5.27 eV, so neither is given as a value.", "Within 1.5 eV of the Fermi level the density of states, per eV and atom and averaged over about 0.1 eV, is highest (0.60) at −1.40 eV. Unaveraged, it is under 0.002, as in a gap or a very light band, from about +0.62 to +1.17 eV."]}, "run_times": {"this_property": ["Our DFT code, r²SCAN+rVV10 single point with density of states, 2 runs (16 atoms, 243 k-points, 1,445-point k-mesh for the density of states): 48 to 55 s each on 16 vCPUs (AMD EPYC).", "Of these, the runs added for the analysis of the shells (methods run: r²SCAN+rVV10) used 13 vCPU-minutes.", "Of these, the runs added for the analysis of the Fermi level (methods run: r²SCAN+rVV10) used 15 vCPU-minutes.", "A calculation may also rest on runs that weren't added for it."]}}